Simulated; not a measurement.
{"formula": "YScTa2Ge2", "space_group": "P4mm", "property": "optical response and colour of a metal", "method": {"name": "r²SCAN", "program": "dft", "known_error": "In our tests on 21 metals, its reflectance near 633 nm missed the measured one by 4 percentage points in the median, but by 19 to 28 in copper, TiN and AuAl₂, and in an earlier test by 38 in VN."}, "notes": ["The spectrum is that of independent particles, without local fields or spin–orbit coupling. The free electrons' damping isn't calculated, but taken as 0.1 eV. The transitions between bands are smeared by 0.1 eV, and their lifetimes, which would smooth peaks and dips, are left out.", "A reflectance is a flat surface's at normal incidence, and the colour is that of its mirror reflection in daylight. They and ε are means over polarisations. The film is free-standing and has that mean ε, and the sunlight is AM1.5G. The sphere is far smaller than the wavelength, and a value for a range is a mean over photon energy.", "These are the figures of the magnetic order that is given, and can change much with that order. The plasma energy and colour can be far off if the moments are false.", "The lowest plasmon is taken as the first energy at which ε₁ rises through zero with an ε₂ under 2, or under 5 if that zero is sharp. The strongest peak of energy loss can lie far higher. Over 8 eV ε₁ often grazes zero, so the plasmon can be many eV wide, and another zero could have counted. Its energy hasn't been tested against measurement.", "The remaining notes are on the crystal's structure and ground state.", "r²SCAN can give a metal moments that are too large, or that the real one lacks, and can choose the wrong order."], "structure": {"cell": {"a": 3.959, "c": 7.686}, "sites": [["Y", "1a", 0, 0, 0], ["Sc", "1b", 0.5, 0.5, 0.2971], ["Ta", "2c", 0.5, 0, 0.6381], ["Ge", "1a", 0, 0, 0.3877], ["Ge", "1b", 0.5, 0.5, 0.8889]], "relaxed_in": "r²SCAN", "starting_structure": "a calculated one from the Open Quantum Materials Database"}, "values": {"unscreened_plasma_energy_of_free_electrons_eV": 3.54, "least_unscreened_plasma_energy_over_polarisations_eV": 2.13, "polarisation_of_plasmon_and_onset": "across c", "lowest_plasmon_eV": 17.22, "interband_onset_eV": null, "reflectance_percent": {"450 nm": 48, "550 nm": 48, "633 nm": 49, "650 nm": 49}, "permittivity_at_633_nm": {"ε1": 6.1, "ε2": 19}, "interband_ε2": {"0.5 eV": 26, "0.75 eV": 22, "1 eV": 17, "1.25 eV": 18, "1.5 eV": 19, "2 eV": 19, "3 eV": 16, "5 eV": 7.7}, "colour_CIELAB": {"L*": 75, "a*": 0, "b*": 1, "C*": 1}, "sunlight_absorbed_by_an_opaque_piece_percent": 50, "daylight_through_a_10_nm_film_percent": 25, "width_of_hyperbolic_range_eV": 0.0, "absorption_of_a_small_sphere_in_water_um2_per_um3": {"400 to 700 nm": 13, "700 to 1350 nm": 5.2}, "mean_interband_ε2_from_800_to_2500_nm": 20}, "ground_state": {"method": "r²SCAN", "program": "dft", "energy_above_hull_meV_per_atom": 27, "magnetic_order": "ferromagnetic"}, "notes_on_the_results": {"notes": ["The free electrons' plasma energy is 3.54 eV (4.1 across c and 2.1 along c). The plasmon is given for light polarised across c, where the crystal conducts best. That polarisation's ε₁ first rises through zero at 0.99 eV, but with an ε₂ of 22 that is too damped to count as a plasmon. The lowest zero that is sharp, or has little loss, is the plasmon at 17.22 eV.", "Up to 8 eV, the mean ε₂ of the transitions between bands has local peaks of 21 at 1.7 eV and 9.7 at 6.8 eV. For light polarised across c, the ε₂ of the transitions between bands is already over 1 at 0.3 eV, the lowest energy that is looked at, so no onset is given. A clear window, in which it stays under 1 just above the plasmon, is looked for only where the plasmon lies under 5 eV.", "The absorption of a small sphere of it in water has no strong, clear peak between 0.5 and 5 eV, but rises to 51 μm² per μm³ by 5 eV. The sphere's plasmon needs ε₁ near −3.5 and a small ε₂.", "From 3.34 eV to 4.83 eV, ε₁ is negative for one polarisation and positive for another, and that is the widest of several such stretches. But to count as hyperbolic it has to be larger in size than ε₂ in both, and no such range is 0.05 eV wide. Within that stretch it comes nearest at 3.60 eV, where ε is −1.6 + 14i across c and 1.5 + 11i along c."]}, "run_times": {"this_property": ["r²SCAN single point with independent-particle optics (6 atoms, 784 k-points, 196-point k-mesh for the optics, 96 bands, k·p interpolation between the k-points, spin-polarised): 1.9 min on 4 vCPUs (AMD EPYC)."]}}